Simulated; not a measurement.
{"fragment": "Al(C2H5)3", "formula": "AlC6H15", "covered_by": "N(CH3)2*, 4 in the cell, or 3.4 a nm²", "face": "Al₃Sc(111)", "about": "Part of a network of reactions for the thermal atomic layer deposition of Al3Sc on itself. The slab was cut from the crystal at rev-vdW-DF2's lattice (a = 4.094 Å), and is 7.3 Å thick, with its lowest 50% of atoms held and Al and Sc outermost. In rev-vdW-DF2 it had the lowest surface energy of 9 endings of 5 low-index faces that aren't polar, each in its smallest cell, at chemical potentials midway between those of the film's equilibria with its two neighbouring solids. In rev-vdW-DF2's tests of this slab with Cl, CO and an adatom, a finer k-mesh than the energies' moved an energy of adsorption by up to 0.03 eV (2.3%), a wider cell (where the site was the same) by 0.04 eV (2.8%), and more held layers by 0.11 eV (7.6%), where the percentages are of those energies' mean size.", "method": "Plane-wave PAW DFT in our DFT code. rev-vdW-DF2 made the structures and vibrations, from starts that learned potentials proposed, and r²SCAN+rVV10, optB88-vdW and RPBE are single points on those structures. optB88-vdW is close kin to rev-vdW-DF2, so their agreement shows little. RPBE has no dispersion, so it binds large fragments too weakly, to the slab and to each other. A star marks what is adsorbed. Energies are electronic, with no zero-point energy unless they say so. PET-MAD ran with D3 dispersion. The slab is Al48Sc16, with its lowest 32 atoms held, in a cell of 1.16 nm² by 27.5 Å, with a dipole correction. Its k-mesh is 2×2 shifted for structures and 3×3 shifted for energies, which are extrapolated from a Gaussian smearing of 0.2 eV. Each energy had a search for lower electronic states. rev-vdW-DF2's also tested for a magnet, and the other methods have spin only where it found one. In a bond or a structure the slab's atoms are marked (s) and the layer's (l), and z is from the slab's highest atom under the layer alone. Atoms count as bonded within 1.22 times the sum of their covalent radii plus 0.1 Å, and hollows of different stacking aren't told apart. Wavenumbers are with the slab held still, so by the reduced mass the stretch of a bond to one of its atoms is too low, by up to about half where that atom is much the lighter. The layer is held still too, so the stretch of a heavy atom's bond to one of its light atoms can be several times too low. The layer's copies are spectators, and whatever the equation names is added to them. Every structure has that same count, which stay whole on the slab but are arranged anew, and its energy is taken against the layer alone, as its own search arranged it, which needn't be the lowest way. What is added can squeeze the spectators into the rest of a small cell, which can cost more than on a wide face at this coverage. Only a metal atom that is added, bare or in a complex, may bond to spectators, and not if one of its ligands is their like. Any other bond to one counts as another species, and so as another step. Whether such a layer would form, or last at a process's temperature, isn't tested here.", "the_layer_alone_in_rev-vdW-DF2": {"copies_by_their_bonds": {"N to 1 Al and 1 Sc": 4}}, "known_errors": ["Against 9 binding energies of H, O and small molecules on Ru, Rh and Ir, derived from measurements, the mean absolute error was 0.33 eV (29% of the mean size) in rev-vdW-DF2, 0.49 (43%) in r²SCAN+rVV10, 0.33 (29%) in optB88-vdW and 0.29 (25%) in RPBE. In rev-vdW-DF2, all of them were too strong. RPBE's error is mostly that of NH₃ and two alkanes, which it binds too weakly or not at all. In rev-vdW-DF2, 7 differences between them of over 0.2 eV (0.61 on average) were 25% off, and 100% had the right sign. So rev-vdW-DF2 missed our pass mark (0.2 eV and 25%, with differences under 50% off and 85% right in sign). Trends between faces are barely tested. No measured case had a halogen, a precursor or a large ligand, or was on Mo or a compound.", "In all 26 whole reactions that were checked against tabulated enthalpies (of metal halides, carbonyls and RuO₄), all four methods put the way from the gaseous precursor to the film too far uphill, by a mean 1.6 to 1.9 eV a molecule (47% to 57% of the mean size). Their spread doesn't show this error, and how it's shared among the steps is unknown.", "That check is of clean faces. Among spectators only two values were checked, water's binding among O on Ru and CO's barrier to burning among O on Rh (with 0.44 of a layer, against the measured 0.5), and the mean absolute error was 0.18 eV (20% of the mean size) in rev-vdW-DF2, 0.33 (37%) in r²SCAN+rVV10, 0.18 (21%) in optB88-vdW and 0.27 (30%) in RPBE. These are too few for a pass.", "A lower arrangement may exist. A fragment that is no step's reactant has seldom had such a start.", "Of 161 random states and tops on covered faces, a search twice as long from another seed found one lower by over 0.1 eV for 29 (18%), by 1.12 eV at most, and only a higher one for 25. It found one for 1 of the 2 that had none.", "In 14 random cases with no spin in the narrower cells, VASP's r²SCAN+rVV10 gave the saddles' heights over their two ends within 0.008 eV of this program's on average (1.0% of their mean size), and 0.04 eV at worst."], "search": "The learned potential PET-MAD relaxed 56 starts, and then 48 changes to the lowest. The starts brought the free molecule down onto the layer or into a hole in it, or took its poses from the clean face, so a lower form may lie behind a barrier. Another learned potential relaxed the lowest again. DFT relaxed 5 of the proposed structures.", "reaction": "Al(C2H5)3(g) → Al(C2H5)3*", "its_energy_eV": {"covered": {"rev-vdW-DF2": -0.57, "r²SCAN+rVV10": -0.61, "optB88-vdW": -0.79, "RPBE": 0.34, "range": "1.13 eV, 196% of their mean size (0.22 eV without RPBE)", "signs": "differ, but only by RPBE's"}, "clean": {"rev-vdW-DF2": -1.43, "r²SCAN+rVV10": -1.47, "optB88-vdW": -1.49, "RPBE": -0.05}}, "rise_from_the_clean_face_eV": {"rev-vdW-DF2": 0.86, "r²SCAN+rVV10": 0.86, "optB88-vdW": 0.7, "RPBE": 0.39, "range": "0.47 eV, 67% of their mean size (0.16 eV without RPBE)", "signs": "agree"}, "entrance": {"about": "A rough estimate of what it costs to get through the layer. PET-MAD pressed the molecule through the layer onto the slab and lifted it off in several ways, and DFT relaxed only the highest point of the lowest one or two, with the height of its centre held and springs that keep its bonds from stretching far, which can raise it. A point whose layer then moved by over 0.8 Å is passed over, so the easiest way in may be lower. It lay 5.0 Å from the slab. That is no saddle, it includes any rearranging of the layer, and the factor has no entropy. The layer moved by up to 0.3 Å in that relaxation, so a point further in may lie higher.", "above_the_free_molecule_eV": {"rev-vdW-DF2": 0.37, "r²SCAN+rVV10": 0.42, "optB88-vdW": 0.27, "RPBE": 0.69, "range": "0.42 eV, 96% of their mean size (0.15 eV without RPBE)", "signs": "agree"}, "°C": [200, 300, 400], "log10_Boltzmann_factor": {"rev-vdW-DF2": [-4.0, -3.3, -2.8], "r²SCAN+rVV10": [-4.4, -3.7, -3.1], "optB88-vdW": [-2.8, -2.3, -2.0], "RPBE": [-7.3, -6.0, -5.2], "range": [4.5, 3.7, 3.2], "range_without_RPBE": [1.6, 1.4, 1.1]}}, "in_rev-vdW-DF2": {"bonded": "it lies clear of the slab", "bonded_on_the_clean_face": "Al to 2 Al and 1 Sc; C to 1 Sc; H to 1 Sc", "bonds_to_the_slab_Å": "none, and the nearest contact is 4.33 Å", "own_bonds_Å": {"Al1–C2": 1.98, "C2–C5": 1.54, "Al1–C9": 1.98, "C9–C12": 1.54, "Al1–C16": 1.98, "C16–C19": 1.54}, "bader_charge_e": -0.02, "bader_charges_e": {"Al1": 2.23, "C2": -0.66, "C5": 0.03, "C9": -0.66, "C12": 0.03, "C16": -0.66, "C19": 0.03}, "work_function_eV": {"the_layer_alone": 3.24, "with_it": 3.32}, "wavenumbers_cm-1": "32 36 44 51 61 66 82 98 102 115 136 150 191 220 235 268 296 298 465 525 532 611 630 634 889 890 909 931 937 938 982 991 995 1176 1181 1182 1212 1213 1219 1362 1363 1363 1393 1395 1396 1443 1444 1446 1455 1455 1456 2880 2882 2888 2906 2908 2911 2926 2927 2939 2954 2957 2958 2974 2976 2979", "to_the_nearest_spectators_Å": ["H15–H(l) 2.26", "H11–H(l) 2.33", "H21–H(l) 2.61"], "structure_Å": "Al1 0.00 0.00 5.49; C2 -0.88 -1.75 5.79; H3 -1.89 -1.75 5.33; H4 -1.08 -1.81 6.88; C5 -0.09 -3.00 5.36; H6 0.89 -3.05 5.86; H7 0.11 -3.00 4.27; H8 -0.62 -3.94 5.59; C9 1.98 0.07 5.57; H10 2.23 -0.04 6.64; H11 2.40 -0.84 5.11; C12 2.67 1.32 5.01; H13 2.28 2.24 5.46; H14 3.76 1.31 5.18; H15 2.52 1.41 3.92; C16 -1.04 1.69 5.57; H17 -0.47 2.50 5.06; H18 -1.03 1.98 6.64; C19 -2.49 1.67 5.05; H20 -3.02 2.61 5.27; H21 -2.53 1.53 3.96; H22 -3.07 0.85 5.50; H(l) 1.31 3.13 3.09; H(l) 3.25 -0.59 2.95; H(l) -4.43 3.06 3.06"}, "notes": ["Al(C2H5)3* is bound differently on the clean face (Al to 2 Al and 1 Sc; C to 1 Sc; H to 1 Sc), so the two faces' values are of unlike states."], "run_times": ["a search for a fragment's layers with the learned potential PET-MAD (172 atoms): 4,775 s on 16 vCPUs (AMD EPYC).", "anneals by molecular dynamics, and relaxations with a learned potential, and not DFT (100 atoms): 102 s on one shared H100.", "relaxations with a learned potential, and not DFT, 2 runs (100 to 122 atoms): 1 to 4 s each on one shared H100.", "rev-vdW-DF2 relaxation of a slab in our DFT code, 9 runs (100 to 122 atoms): 82 to 425 s each on 16 vCPUs (AMD EPYC, Intel Xeon).", "rev-vdW-DF2 single point on a slab in our DFT code, with a search for lower electronic states, 7 runs (100 to 122 atoms): 19 to 515 s each on 16 vCPUs (AMD EPYC, Intel Xeon).", "a search for a fragment's poses with the learned potential PET-MAD (86 atoms): 1,544 s on 16 vCPUs (AMD EPYC).", "a search for a fragment's poses among spectators with the learned potential PET-MAD (122 atoms): 1,414 s on 16 vCPUs (AMD EPYC).", "r²SCAN+rVV10 single point on a slab in our DFT code, with a search for lower electronic states, 4 runs (100 to 122 atoms): 88 to 148 s each on 16 vCPUs (AMD EPYC, Intel Xeon).", "optB88-vdW single point on a slab in our DFT code, with a search for lower electronic states, 4 runs (100 to 122 atoms): 31 to 59 s each on 16 vCPUs (AMD EPYC).", "RPBE single point on a slab in our DFT code, with a search for lower electronic states, 4 runs (100 to 122 atoms): 23 to 81 s each on 16 vCPUs (AMD EPYC, Intel Xeon).", "rev-vdW-DF2 force constants of an adsorbate by finite differences in our DFT code, 4 runs (122 atoms): 364 to 423 s each on 16 vCPUs (AMD EPYC).", "rev-vdW-DF2 relaxation with a molecule's height held in our DFT code, with the learned potential PET-MAD choosing the steps, 2 runs (122 atoms): 88 to 160 s each on 16 vCPUs (AMD EPYC, Intel Xeon)."]}